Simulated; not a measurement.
{"formula": "Mn2N", "space_group": "Pbcn", "property": "barrier to an atom's migration", "of": {"atom": "N", "mechanism": "vacancy", "path": "the easiest"}, "method": {"name": "r²SCAN in a supercell, on paths from nudged elastic bands in the learned potential PET-OMat", "program": "The DFT code, with UPET 0.3.1 and ASE 3.30 for the paths"}, "notes": ["The barrier is the least energy, above the lowest form of one isolated vacancy, at which the hops that were found join into an endless path. The energy to make the vacancy, its binding to other defects, and zero-point motion are left out.", "The supercell has 96 atoms and repeats every 10.9 Å, with the crystal's lattice held. The vacancy is neutral, since the crystal is a metal.", "The potential's own figures and the size corrections come from structures that the learned potential PET-OMat relaxed and DFT didn't. The potential was trained on PBE.", "Each energy has its own size correction, for the strain between the defect and its periodic copies, which the potential finds in a cell of 288 atoms.", "The search follows a limited number of forms and hops, and can miss a lower path.", "Fixed settings of the search for hops, unless a run says otherwise: BFGS relaxes the defect's forms to 0.015 eV/Å or for 150 steps, whichever comes first. Each hop is first relaxed halfway along, in up to 5 of the roomiest ways past the atoms in between. Only hops that may bear on a barrier, and a few more, get a band, by one of those ways. Another way gets one only if its middle lies below that band's top, so a lower way can be missed. A band starts with 5 to 9 images between its ends, and has springs of 1 eV/Å² and the improved tangent. FIRE moves it to 0.3 eV/Å or for 25 steps, and then, with its top image climbing and looser limits for the others, to 0.04 eV/Å or for 80 steps. A band that passes a resting place is split there. A top image that hasn't settled is then moved on its own, by BFGS. A hop is given up if its ends relax to other places, if over 0.12 eV/Å is left on its top image, or if an atom jumps over 2.2 Å between images. In a larger cell BFGS relaxes each form and saddle to 0.01 eV/Å or for 110 steps, with a saddle kept from moving along its band. Any band still running 120 minutes into the search is stopped, and so is any relaxation at 180 minutes.", "Fixed settings of DFT's correction of a hop: it takes up to 10 quasi-Newton steps, which start from the potential's force constants and move no atom over 0.2 Å. They end once the next is predicted to change the energy by under 0.02 eV, or 0.06 after the last that is allowed, and that change is added. A saddle whose first forces reach 0.15 eV/Å (rms) is also tested by a step off it, if any step is left.", "The remaining notes are on the crystal's structure and ground state.", "r²SCAN can give a metal moments that are too large, or that the real one lacks, and can choose the wrong order.", "r²SCAN's large moments on Mn made several metals' volumes over 5% too large in our tests."], "caution": "Some of these results are doubtful; see the notes after them.", "values": {"barrier_eV": 1.43, "path_crosses_the_crystal": "along c", "hops_calculated_in_DFT": [{"between": "two N sites", "length_Å": 2.9, "direction": "along ⟨012⟩", "saddle_above_the_lowest_form_eV": 1.43}, {"between": "two N sites", "length_Å": 4.64, "direction": "along a", "saddle_above_the_lowest_form_eV": 1.71}], "neighbours_of_the_moving_atom": {"at_the_limiting_saddle": "3 Mn at 1.81 to 1.87 Å", "nearest_other_atom_there": "Mn at 2.30 Å", "nearest_Mn_there_had_they_not_moved": "1.61 to 1.73 Å", "nearest_Mn_when_it_is_on_its_lattice_site": "6 at 1.99 to 2.05 Å"}, "size_correction_in_the_barrier_eV": -0.01, "by_the_learned_potential_alone": {"barrier_eV": 1.19, "energies_along_the_limiting_hop_without_size_correction_eV": [0.0, 0.21, 0.87, 1.2, 0.94, 1.12, 0.83, 0.23, 0.01], "limiting_hop_bows_by_Å": 0.9}}, "structure": {"cell": {"a": 4.641, "b": 5.756, "c": 4.984}, "sites": [["Mn", "8d", 0.2473, 0.1255, 0.0874], ["N", "4c", 0, 0.3705, 0.25]], "relaxed_in": "r²SCAN", "starting_structure": "a calculated one from the Materials Project"}, "ground_state": {"method": "r²SCAN", "program": "dft", "energy_above_hull_meV_per_atom": 38, "magnetic_order": "antiferromagnetic"}, "notes_on_the_results": {"notes": ["In the potential, and before any correction for the cell's size, the limiting hop has a resting place on the way, 0.26 eV below the saddle.", "The supercell's net moment is 0.4 μB with the vacancy at rest, and 0.2 at the saddle. Each was started from one pattern of spins, and other states of the spins or orbitals, which weren't searched, could shift the barrier.", "On the potential's vacancy and saddle, r²SCAN found forces of 0.36 eV/Å (rms). Relaxing them in r²SCAN moved atoms by up to 0.16 Å. That took 3 steps for the vacancy and 3 steps for the saddle.", "Of 5 candidate hops, the potential has a finished band for each. With no correction for the cell's size, it has the limiting hop's top at 1.20 eV. The lowest hops that this calculation left to the potential are one of 3.68 Å along ⟨212⟩, with its top at 1.46 eV; one of 3.70 Å along ⟨110⟩, at 1.48 eV; one of 4.94 Å in the bc plane, at 1.89 eV.", "By the potential alone, on structures that it relaxed and with its size corrections, joining hops into one network in the ac plane takes 0.23 eV more than its own easiest path.", "Joining hops into one network in all three directions takes 1.64 eV, by a calculation that rests partly on structures which only the potential relaxed.", "To the potential this lattice is stretched, with a mean tension of 14.6 GPa, which can shift its own values. PET-OMat takes no spins as input, and learned mostly from parallel ones.", "In the supercell the potential has 1.20 eV for the saddle that limits its own easiest path, and on the same structures, with no atom moved, a second potential, MACE-MPA-0, has 1.08 eV.", "The remaining notes are on the crystal's structure and ground state.", "Another structure of this formula, one built by analogy in space group P4_2/mnm, lies 33 meV per atom below the crystal.", "A non-collinear magnetic order, of which none was calculated, is likely to be lower.", "In its magnetic order, a distortion strains the crystal by up to 0.2% and shifts atoms by up to 0.04 Å, which is averaged out in the structure that is given."]}, "run_times": {"this_property": ["The learned potential PET-OMat, relaxations and nudged elastic bands for a vacancy's hops, then single points of the smaller cell in MACE-MPA-0 (95 atoms, at least 5 paths, minima and saddles relaxed again with 287 atoms): 20 min on 16 vCPUs (AMD EPYC).", "The learned potential PET-OMat, finite-difference Hessian to precondition DFT's steps, 3 runs (95 atoms): 82 to 95 s each on 4 vCPUs (AMD EPYC), summing to 4.4 min.", "r²SCAN single point, 15 runs (95 atoms, 45 k-points, spin-polarised): 4.7 to 7.9 min each on 16 vCPUs (AMD EPYC), summing to 96 min.", "Together these used 31 vCPU-hours."]}}